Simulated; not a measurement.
{"formula": "Fe3Rh2Ir6", "space_group": "P-1", "property": "Mössbauer parameters", "of": {"nucleus": "193Ir"}, "method": {"name": "r²SCAN", "program": "dft", "known_error": "These runs use the DFT code's usual PAW data, as the ground state did."}, "notes": ["The hyperfine field rests on the calculated magnetic order, leaves out its orbital and dipolar parts, which can be as large, and isn't given as a value. It has hardly been tested at this nucleus, and may be several times off.", "Spin–orbit coupling is left out, which can move the gradients at and beside Ir. In our tests it moved some heavy elements' by next to nothing, and Bi's in Bi₂Se₃ by over half.", "The gradients are those of the magnetic state, whose order, uneven filling of the orbitals or slight distortion can give a site a gradient or an asymmetry that the structure's symmetry forbids.", "The remaining notes are on the crystal's structure and ground state.", "r²SCAN puts the magnetic metals Cr, Fe and Co too low in energy beside many of their compounds, so one that has been made can seem unstable, most of all where that element is among its competing phases.", "r²SCAN can give a metal moments that are too large, or that the real one lacks, and can choose the wrong order."], "structure": {"cell": {"a": 4.623, "b": 6.046, "c": 6.011, "alpha": 107.57, "beta": 104.84, "gamma": 98.31}, "sites": [["Fe", "1a", 0, 0, 0], ["Fe", "2i", 0.0922, 0.8137, 0.3633], ["Rh", "2i", 0.2698, 0.4526, 0.0893], ["Ir", "2i", 0.1855, 0.6415, 0.7252], ["Ir", "2i", 0.3521, 0.2669, 0.45], ["Ir", "2i", 0.4576, 0.0917, 0.8144]], "relaxed_in": "r²SCAN", "starting_structure": "a calculated one from the Alexandria database"}, "values": {"sites": {"Ir1": {"isomer_shift_mm_per_s": 0.54, "quadrupole_splitting_mm_per_s": -0.69, "Vzz_1e21_V_per_m2": -4.1, "asymmetry": 0.79, "Vzz_axis": "at 58° to its shortest bond (to Ir)", "contact_hyperfine_field_T": null}, "Ir2": {"isomer_shift_mm_per_s": 0.45, "quadrupole_splitting_mm_per_s": 0.79, "Vzz_1e21_V_per_m2": 5.12, "asymmetry": 0.17, "Vzz_axis": "at 46° to its shortest bond (to Fe)", "contact_hyperfine_field_T": null}, "Ir3": {"isomer_shift_mm_per_s": 0.48, "quadrupole_splitting_mm_per_s": 1.19, "Vzz_1e21_V_per_m2": 7.26, "asymmetry": 0.64, "Vzz_axis": "at 54° to its shortest bond (to Fe)", "contact_hyperfine_field_T": null}}, "mean_isomer_shift_mm_per_s": 0.49}, "ground_state": {"method": "r²SCAN", "program": "dft", "energy_above_hull_meV_per_atom": 48, "magnetic_order": "antiferromagnetic"}, "notes_on_the_results": {"notes": ["The parameters are for atoms at rest. Velocities are for the γ ray of 73 keV. The splitting has the sign of eQVzz, for the ground level's tabulated quadrupole moment Q of +751 mb (Stone, IAEA, INDC(NDS)-0833, 2021). A site's number counts its element's sites in the structure's order.", "At Ir1 the calculation gives a contact hyperfine field of size 18.5 T.", "At Ir2 the calculation gives a contact hyperfine field of size 23.5 T.", "At Ir3 the calculation gives a contact hyperfine field of size 11.4 T.", "By Löwdin's projections in the DFT code, Ir1's d orbitals hold 7.91 electrons, and dxy + dx²−y² − (dxz + dyz)/2 − dz² is +0.01, with z along the axis of Vzz; Ir2's d orbitals hold 7.95 electrons, and dxy + dx²−y² − (dxz + dyz)/2 − dz² is −0.04, with z along the axis of Vzz; Ir3's d orbitals hold 7.97 electrons, and dxy + dx²−y² − (dxz + dyz)/2 − dz² is +0.04, with z along the axis of Vzz. These counts move charge from anions to cations, so they compare only between sites with like neighbours, and to about 0.03 electron. A positive imbalance makes Vzz more positive, but uneven p orbitals, which aren't counted, often outweigh it.", "The isomer shift is against Ir metal, from the density at the nucleus by a straight line that is fitted to the measured shifts of 7 sites. So few sites make the known error itself unsure, and five of them are complex ions, which we calculated in salts of our own choice."]}, "run_times": {"this_property": ["r²SCAN single point with electric field gradients (22 atoms, 720 k-points, spin-polarised): 8.1 min on 60 vCPUs (Intel Xeon).", "r²SCAN single point with electric field gradients on a coarser k-mesh as a check (22 atoms, 320 k-points, spin-polarised): 5.8 min on 16 vCPUs (Intel Xeon).", "r²SCAN single point (22 atoms, 320 k-points, spin-polarised): 4.0 min on 16 vCPUs (AMD EPYC).", "Together these used 11 vCPU-hours."]}}